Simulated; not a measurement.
{"formula": "La5Ni2Sn", "space_group": "I4/mcm", "property": "relaxed structure and formation energy", "method": {"name": "r²SCAN", "program": "dft", "known_error": "On alloys and other crystals with few anions or none in our tests, it missed measured formation enthalpies by 0.05 eV per atom and volumes by 1.5% on average. Its competing phases and elements may have used any of our builds. Put on one zero, their energies agreed within 0.13 meV per atom in nine of ten, but about one magnetic run in fifty ended in another state."}, "notes": ["A learned potential took the relaxation's first steps, and DFT finished it. No distortion of lower symmetry was looked for, except any that an order of spins or orbitals brings, so the crystal may be unstable against one.", "The values with spin–orbit coupling rest on a further run, with no atom moved and the spins started along c. All the others leave it out.", "The hull is built from a list of measured and predicted phases of these elements, in the same method. Most of those were relaxed by a learned potential and then loosely by DFT, which in a few left the potential's cell as it was.", "In our tests the cohesive energies of 22 transition metals missed by 0.4 eV per atom on average, and a compound carries its elements' errors in proportion.", "The states at the Fermi level are averaged over about 0.1 eV.", "A label such as La1 counts that element's sites, in the structure's order.", "The formation energy is relative to double hcp La, ferromagnetic fcc Ni and grey Sn.", "Our list of phases has no other structure of this formula, so none was compared.", "r²SCAN puts grey tin, the reference for Sn, about 0.1 eV per atom too far below white tin, the metal (against the real difference in Mehl et al., arXiv:2010.07168). So a metal's formation energy can be about 0.1 eV too high for each Sn atom, as our fit to measured intermetallics also finds, with a wide scatter. That changes its energy above the hull only where elemental Sn is a competing phase."], "caution": "Some of these results are doubtful; see the notes after them.", "structure": {"cell": {"a": 8.12, "c": 13.801}, "sites": [["La", "4c", 0, 0, 0], ["La", "16l", 0.1567, 0.6567, 0.1359], ["Ni", "8h", 0.3745, 0.8745, 0], ["Sn", "4a", 0, 0, 0.25]], "relaxed_in": "r²SCAN", "before_relaxation": {"source": "a calculated one from the Alexandria database", "space_group": "I4/mcm", "cell": {"a": 8.109, "c": 13.816}, "sites": [["La", "4c", 0, 0, 0], ["La", "16l", 0.1585, 0.6585, 0.137], ["Ni", "8h", 0.3755, 0.8755, 0], ["Sn", "4a", 0, 0, 0.25]]}}, "values": {"formation_energy_eV_per_atom": -0.41, "energy_above_hull_meV_per_atom": 30, "cohesive_energy_eV_per_atom": 4.44, "band_gap_eV": 0.0, "states_at_fermi_level_per_eV_per_atom": 0.87, "unenhanced_sommerfeld_coefficient_mJ_per_K2_per_mol_of_atoms": 2.05, "density_g_per_cm3": 6.79, "volume_Å3_per_atom": 28.43, "magnetic_order": "ferromagnetic", "kind_of_order_is_decided_in_this_method": false, "net_moment_μB_per_formula_unit": 0.42, "formation_energy_with_spin_orbit_eV_per_atom": -0.412, "band_gap_with_spin_orbit_eV": 0.0, "dimensions_of_bonding": 3, "is_polar": false, "nearest_neighbours_Å": {"Ni–Ni": 2.88, "La–Ni": 2.97, "La–Sn": 3.45}, "neighbours": {"La1": "4 Ni at 3.21 Å, 2 Sn at 3.45 Å and 8 La at 3.59 Å", "La2": "3 Ni (2 at 2.97 and 1 at 3.13 Å), 2 Sn at 3.45 Å and 5 La at 3.59 to 3.81 Å", "Ni": "1 Ni at 2.88 Å and 8 La (4 at 2.97, 2 at 3.13 and 2 at 3.21 Å)", "Sn": "10 La at 3.45 Å"}, "lowest_mixture_of_other_formulas": [{"formula": "La12Ni6Sn", "space_group": "Im-3", "share_of_atoms": 0.594, "formation_energy_eV_per_atom": -0.32, "structure_is_by_analogy": true}, {"formula": "La5NiSn2", "space_group": "Pbam", "share_of_atoms": 0.375, "formation_energy_eV_per_atom": -0.645, "structure_is_by_analogy": true}, {"formula": "LaNi", "space_group": "Cmcm", "share_of_atoms": 0.031, "formation_energy_eV_per_atom": -0.264, "structure_is_from": "the Materials Project"}], "energy_above_that_mixture_meV_per_atom": 30}, "notes_on_the_results": {"notes": ["The relaxed crystal is itself among the listed phases, one from Alexandria.", "The magnetic order is undecided, since the lowest states are too close to rank with confidence. DFT often gives a metal weak moments that the real one lacks, so this one's may not be real.", "Its states at the Fermi level have no value with spin–orbit coupling, since the ground state and the further runs with it and without it don't all have the same net moment, which may or may not be the coupling's doing."]}, "run_times": {"relaxation_and_ground_state": ["The learned potential PET-OMat, first guess at the structure, which DFT may not use (16 atoms): 9 s on 4 vCPUs (AMD EPYC).", "r²SCAN single point, 7 runs (16 atoms): from 26 s (75 k-points, light settings) to 89 s (75 k-points, spin-polarised, light settings) on 4 vCPUs (Intel Xeon), summing to 7.6 min.", "r²SCAN single point, 4 runs (16 atoms, spin-polarised): from 79 s to 3.0 min (both of those: 75 k-points, light settings) on 16 vCPUs, summing to 7.3 min.", "r²SCAN relaxation (16 atoms, 5×5×5 k-mesh, spin-polarised, 5 steps): 85 s on 16 vCPUs (Intel Xeon).", "r²SCAN single point with band energies (16 atoms, 200 k-points, bands at 59 k-points, spin-polarised): 2.1 min on 16 vCPUs (Intel Xeon).", "r²SCAN single point with density of states (16 atoms, 75 k-points, 600-point k-mesh for the density of states, spin-polarised): 89 s on 16 vCPUs (Intel Xeon).", "r²SCAN+SOC single point with density of states (16 atoms, 75 k-points, 600-point k-mesh for the density of states): 6.2 min on 16 vCPUs (Intel Xeon).", "Together these used 5.5 vCPU-hours."]}}